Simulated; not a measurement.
{"formula": "SrRh2InSn", "space_group": "P4/nmm", "property": "Mössbauer parameters", "of": {"nucleus": "119Sn"}, "method": {"name": "r²SCAN", "program": "dft", "known_error": "In our tests its isomer shifts missed 27 measured ones by 0.12 mm/s on average, and its splittings were typically a quarter off, and too large for tin(II)."}, "notes": ["The parameters are for atoms at rest. Velocities are for the γ ray of 23.87 keV. The splitting has the sign of eQVzz, for the excited level's tabulated quadrupole moment Q of −132 mb (Stone, IAEA, INDC(NDS)-0833, 2021).", "The isomer shift is against CaSnO₃ or SnO₂, from the density at the nucleus by a straight line that is fitted to the measured shifts of 27 sites. How well it ranks similar crystals hasn't been tested.", "Spin–orbit coupling is left out, which can move the gradients at and beside In and Sn. In our tests it moved some heavy elements' by next to nothing, and Bi's in Bi₂Se₃ by over half."], "structure": {"origin_choice": 2, "cell": {"a": 4.493, "c": 10.98}, "sites": [["Sr", "2c", 0.25, 0.25, 0.2448], ["Rh", "2a", 0.75, 0.25, 0], ["Rh", "2c", 0.25, 0.25, 0.6373], ["In", "2b", 0.75, 0.25, 0.5], ["Sn", "2c", 0.25, 0.25, 0.8761]], "relaxed_in": "r²SCAN", "starting_structure": "a calculated one from the Open Quantum Materials Database"}, "values": {"sites": {"Sn": {"isomer_shift_mm_per_s": 1.71, "quadrupole_splitting_mm_per_s": 0.64, "Vzz_1e21_V_per_m2": -7.72, "asymmetry": 0, "Vzz_axis": "along c (towards a neighbouring Rh)"}}}, "ground_state": {"method": "r²SCAN", "program": "dft", "energy_above_hull_meV_per_atom": 0, "magnetic_order": "none"}, "notes_on_the_results": {"notes": ["By Löwdin's projections, Sn's valence shell holds 1.30 s and 2.73 p electrons, of which the p orbital along the axis of Vzz holds 0.94 electrons, and the two across it 0.89 each on average. These counts move charge from anions to cations, so they compare only between sites with like neighbours, and to about 0.03 electron. In our tests an imbalance of under 0.2 electron followed the gradient poorly. In a few test crystals an s electron was worth about +3.6 mm/s of shift, and a p electron −0.4.", "The remaining notes are on the crystal's structure and ground state.", "The crystal's relaxation began in space group P2_1/m with 10 atoms in the primitive cell, and ended within 0.03 Å of the higher symmetry of space group P4/nmm."]}, "run_times": {"this_property": ["r²SCAN single point with electric field gradients, 2 runs (10 atoms): 21 s (784 k-points) and 39 s (1,690 k-points) on 16 vCPUs (AMD EPYC).", "r²SCAN single point (10 atoms, 384 k-points): 19 s on 16 vCPUs (AMD EPYC).", "Together these used 21 vCPU-minutes."]}}